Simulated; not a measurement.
{"formula": "HfTaTc2", "space_group": "Fm-3m", "property": "orbital make-up of the electronic states", "method": {"name": "r²SCAN, with Löwdin's projections of the states", "program": "our DFT code", "known_error": "In our tests on 61 crystals, our DFT code and VASP agreed within 0.05 eV on a centre and 1 point on a share nine times in ten, but another choice of orbitals often changes a share by 10 to 60% of itself, and typically moves a centre by 0.1 eV, or by 0.3 for an early metal's d and 0.7 for a metal's p."}, "notes": ["Our DFT code projects the states on free atoms' orbitals, made orthogonal by Löwdin's method, and our own script averages over energy, so counts and shares are approximate.", "A shell's centre is the mean energy of the middle 80% of its filled states, over all its element's atoms, and its marks are the means around their 10% and 90% points. Its count includes its share of the bonds, so a formally empty shell has one too.", "Energies are from the Fermi level, and states are counted down to −12 eV, or −17 for Hf 5d and Ta 5d. A shell may have gaps between its marks, so its centre is a mean and needn't be a level. Weight in a distant band can pull a mark far out, and the centre too.", "Densities of states are of both spins, and are converged to about 5%, except beside narrow peaks and in dips. Those at the Fermi level are averaged over about 0.1 eV, so beside a steep edge they take in its tail.", "The rest of the states lies in shells that aren't named, such as most elements' outer s, or in no orbital, as between the atoms. Most metals' empty p shells aren't projected on, so their neighbours' counts and shares take in part of that weight.", "These states are calculated without spin–orbit coupling, which would split Hf 5d and Ta 5d."], "values": {"filled_shells": {"Hf 5d": {"electrons_per_atom": 3.0, "centre_eV": -2.3, "lower_mark_eV": -4.3, "upper_mark_eV": -0.6}, "Ta 5d": {"electrons_per_atom": 3.8, "centre_eV": -2.39, "lower_mark_eV": -4.1, "upper_mark_eV": -0.8}, "Tc 4d": {"electrons_per_atom": 6.2, "centre_eV": -2.07, "lower_mark_eV": -3.9, "upper_mark_eV": -0.6}}, "states_at_the_fermi_level_per_eV_per_atom": 0.78, "mean_states_per_eV_per_atom_in_ranges_from_the_fermi_level": {"−1.5 to 0 eV": 1.24, "−0.3 to 0 eV": 0.75, "0 to 0.3 eV": 0.53, "0 to 1.5 eV": 0.27}, "shares_at_the_fermi_level_percent": {"Tc 4d": 70, "Ta 5d": 9, "Hf 5d": 8, "the rest": 13}, "states_at_the_fermi_level_per_eV_per_atom_of_its_element": {"Hf 5d": 0.24, "Ta 5d": 0.29, "Tc 4d": 1.1}}, "structure": {"cell": {"a": 6.413}, "sites": [["Hf", "4a", 0, 0, 0], ["Ta", "4b", 0.5, 0.5, 0.5], ["Tc", "8c", 0.25, 0.25, 0.25]], "relaxed_in": "r²SCAN", "starting_structure": "a calculated one from the Materials Project"}, "ground_state": {"method": "r²SCAN", "program": "our DFT code", "energy_above_hull_meV_per_atom": 6, "magnetic_order": "none"}, "notes_on_the_results": {"notes": ["Within 1.5 eV of the Fermi level the density of states, per eV and atom and averaged over about 0.1 eV, is highest (1.94) at −1.10 eV. It stays above half of that from −2.63 to −0.53 eV, which reaches beyond those 1.5 eV. Within 1.5 eV of the Fermi level it is lowest (0.085) at +0.70 eV.", "The remaining notes are on the crystal's structure and ground state.", "The crystal lies 6 meV per atom above another structure of this formula, one from OQMD in space group P4/mmm."]}, "run_times": {"this_property": ["Our DFT code, r²SCAN single point with density of states (4 atoms, 10×10×10 k-mesh, 18×18×18 k-mesh for the density of states): 21 s on 4 vCPUs (Intel Xeon)."]}}